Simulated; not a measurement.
{"fragment": "Br", "formula": "Br", "covered_by": "Si*, 18 in the cell, or 14.5 a nm²", "face": "tetragonal WSi₂(112)", "about": "Part of a network of reactions for the thermal atomic layer deposition of WSi2 on itself. The slab was cut from the crystal at rev-vdW-DF2's lattice (a = 3.226, c = 7.858 Å), and is 8.4 Å thick, with its lowest 57% of atoms held and Si outermost. In rev-vdW-DF2 it had the lowest surface energy of 19 endings of 9 low-index faces that aren't polar, each in its smallest cell, at chemical potentials midway between those of the film's equilibria with its two neighbouring solids. In rev-vdW-DF2's tests of this slab with Cl, CO and an adatom, a finer k-mesh than the energies' moved an energy of adsorption by up to 0.005 eV (0.3%), a wider cell (where the site was the same) by 0.04 eV (2.4%), and more held layers by 0.09 eV (5.5%), where the percentages are of those energies' mean size. Its outer atoms shift off their symmetric places, in patterns that lie within 0.02 eV a cell of one another. The film is taken to be this form of the crystal, though it may grow in another, or be amorphous.", "method": "Plane-wave PAW DFT in our DFT code. rev-vdW-DF2 made the structures and vibrations, from starts that learned potentials proposed, and r²SCAN+rVV10, optB88-vdW and RPBE are single points on those structures. optB88-vdW is close kin to rev-vdW-DF2, so their agreement shows little. RPBE has no dispersion, so it binds large fragments too weakly, to the slab and to each other. A star marks what is adsorbed. Energies are electronic, with no zero-point energy unless they say so. PET-MAD ran with D3 dispersion. The slab is W24Si60, with its lowest 48 atoms held, in a cell of 1.24 nm² by 27.5 Å, with a dipole correction. Its k-mesh is 2×2 shifted for structures and 3×3 for energies, which are extrapolated from a Gaussian smearing of 0.2 eV. Each energy had a search for lower electronic states. rev-vdW-DF2's also tested for a magnet, and the other methods have spin only where it found one. In a bond or a structure the slab's atoms are marked (s) and the layer's (l), and z is from the slab's highest atom under the layer alone. Atoms count as bonded within 1.22 times the sum of their covalent radii plus 0.1 Å, and hollows of different stacking aren't told apart. Wavenumbers are with the slab held still, so by the reduced mass the stretch of a bond to one of its atoms is too low, by up to about half where that atom is much the lighter. The layer is held still too, so the stretch of a heavy atom's bond to one of its light atoms can be several times too low. The layer serves as the surface. Its atoms stay near their places in the lowest arrangement found in which all touch the slab, and none of the slab's moves by over about 1.8 Å. Each energy is taken against that layer alone. Whatever the equation names is added to the whole layer. Whether such a layer would form, or last at a process's temperature, isn't tested here.", "the_layer_alone_in_rev-vdW-DF2": {"copies_by_their_bonds": {"Si to 1 Si": 7, "Si to 2 Si and 1 W": 6, "Si to 2 Si": 2, "Si to 1 Si and 1 W": 1, "Si to 3 Si and 1 W": 1, "Si to 3 Si": 1}, "contacts_of_bonding_length_between_copies": {"Si–Si": 27}, "it_rebuilds_the_face": "It moves atoms of the slab by up to about 1.4 Å."}, "known_errors": ["Against 9 binding energies of H, O and small molecules on Ru, Rh and Ir, derived from measurements, the mean absolute error was 0.33 eV (29% of the mean size) in rev-vdW-DF2, 0.49 (43%) in r²SCAN+rVV10, 0.33 (29%) in optB88-vdW and 0.29 (25%) in RPBE. In rev-vdW-DF2, all of them were too strong. RPBE's error is mostly that of NH₃ and two alkanes, which it binds too weakly or not at all. In rev-vdW-DF2, 7 differences between them of over 0.2 eV (0.61 on average) were 25% off, and 100% had the right sign. So rev-vdW-DF2 missed our pass mark (0.2 eV and 25%, with differences under 50% off and 85% right in sign). Trends between faces are barely tested. No measured case had a halogen, a precursor or a large ligand, or was on Mo or a compound.", "That check is of clean faces. Among spectators only two values were checked, water's binding among O on Ru and CO's barrier to burning among O on Rh (with 0.44 of a layer, against the measured 0.5), and the mean absolute error was 0.18 eV (20% of the mean size) in rev-vdW-DF2, 0.33 (37%) in r²SCAN+rVV10, 0.18 (21%) in optB88-vdW and 0.27 (30%) in RPBE. These are too few for a pass.", "A lower arrangement may exist. A fragment that is no step's reactant has seldom had such a start.", "Of 161 random states and tops on covered faces, a search twice as long from another seed found one lower by over 0.1 eV for 29 (18%), by 1.12 eV at most, and only a higher one for 25. It found one for 1 of the 2 that had none.", "In 14 random cases with no spin in the narrower cells, VASP's r²SCAN+rVV10 gave the saddles' heights over their two ends within 0.008 eV of this program's on average (1.0% of their mean size), and 0.04 eV at worst."], "search": "The learned potential PET-MAD relaxed 32 starts. Another learned potential relaxed the lowest again, with more starts. DFT relaxed 2 of the proposed structures.", "reaction": "Br(g) → Br*", "its_energy_eV": {"covered": {"rev-vdW-DF2": -3.29, "r²SCAN+rVV10": -3.45, "optB88-vdW": -3.3, "RPBE": -2.79, "range": "0.66 eV, 21% of their mean size (0.16 eV without RPBE)", "signs": "agree"}, "clean": {"rev-vdW-DF2": -3.29, "r²SCAN+rVV10": -3.42, "optB88-vdW": -3.29, "RPBE": -2.93}}, "rise_from_the_clean_face_eV": {"rev-vdW-DF2": 0.0, "r²SCAN+rVV10": -0.03, "optB88-vdW": -0.02, "RPBE": 0.13, "range": "0.16 eV, of values near zero (0.03 eV without RPBE)", "signs": "too near zero to tell"}, "in_rev-vdW-DF2": {"bonded": "Br to 1 Si", "bonded_on_the_clean_face": "Br to 1 Si", "bonds_to_the_slab_Å": {"Br1–Si(l)": [2.29]}, "bader_charge_e": -0.64, "work_function_eV": {"the_layer_alone": 4.77, "with_it": 4.8}, "structure_Å": "Br1 0.00 0.00 3.87; Si(l) 0.70 -0.90 1.88"}, "run_times": ["a search for a fragment's layers with the learned potential PET-MAD (113 atoms): 3,032 s on 16 vCPUs (AMD EPYC).", "anneals by molecular dynamics, and relaxations with a learned potential, and not DFT (102 atoms): 103 s on one shared H100.", "relaxations with a learned potential, and not DFT, 2 runs (102 to 103 atoms): 2 to 5 s each on one shared H100.", "rev-vdW-DF2 relaxation of a slab in our DFT code, 7 runs (102 to 103 atoms): 54 to 242 s each on 16 vCPUs (AMD EPYC, Intel Xeon).", "rev-vdW-DF2 single point on a slab in our DFT code, with a search for lower electronic states, 4 runs (102 to 103 atoms): 28 to 292 s each on 16 vCPUs (AMD EPYC).", "a search for a fragment's poses with the learned potential PET-MAD (103 atoms): 159 s on 16 vCPUs (Intel Xeon).", "r²SCAN+rVV10 single point on a slab in our DFT code, with a search for lower electronic states, 2 runs (102 to 103 atoms): 154 to 161 s each on 16 vCPUs (AMD EPYC).", "optB88-vdW single point on a slab in our DFT code, with a search for lower electronic states, 2 runs (102 to 103 atoms): 45 to 55 s each on 16 vCPUs (AMD EPYC).", "RPBE single point on a slab in our DFT code, with a search for lower electronic states, 2 runs (102 to 103 atoms): 39 to 51 s each on 16 vCPUs (AMD EPYC, Intel Xeon).", "rev-vdW-DF2 force constants of an adsorbate by finite differences in our DFT code (103 atoms): 107 s on 16 vCPUs (AMD EPYC)."]}